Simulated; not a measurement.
{"formula": "Y6Pd5Au", "space_group": "Immm", "property": "Bader charges", "method": {"name": "r²SCAN, with Bader's analysis of the density", "program": "our DFT code", "known_error": "In our tests on over 100 crystals, our DFT code's and VASP's mean charges of an element differed by 0.01 e in the median, and by about 0.3 e at most, in perchlorates, where our DFT code's match a calculation with all the electrons."}, "notes": ["A Bader charge is not an oxidation state: in a salt it's usually smaller, and in an alloy it also counts how the atoms share the space.", "Our own script averages the atoms' charges, and gives any maximum of the density on a bond between two like atoms of a non-metal or metalloid to those atoms.", "Electrons between the atoms, as in an electride, count as an atom's unless the density has a maximum there.", "The values leave out spin–orbit coupling."], "structure": {"cell": {"a": 4.971, "b": 7.021, "c": 14.906}, "sites": [["Y", "4g", 0, 0.2468, 0], ["Y", "8l", 0, 0.2515, 0.3319], ["Pd", "2b", 0, 0.5, 0.5], ["Pd", "4i", 0, 0, 0.1663], ["Pd", "4j", 0.5, 0, 0.3333], ["Au", "2c", 0.5, 0.5, 0]], "relaxed_in": "r²SCAN", "starting_structure": "a calculated one from the Alexandria database"}, "values": {"mean_charges_e": {"Y": 1.67, "Pd": -1.65, "Au": -1.76}, "mean_basin_volumes_Å3": {"Y": 15.5, "Pd": 27.5, "Au": 29.6}}, "ground_state": {"method": "r²SCAN", "program": "our DFT code", "energy_above_hull_meV_per_atom": 40, "magnetic_order": "none"}, "run_times": {"this_property": ["Our DFT code, r²SCAN single point with Bader charges (12 atoms, 360 k-points): 15 s on 16 vCPUs (AMD EPYC)."]}}